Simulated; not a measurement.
{"formula": "SrIn4Se7", "space_group": "Pmn2_1", "property": "relaxed structure and formation energy", "method": {"name": "r²SCAN+rVV10", "program": "dft"}, "notes": ["The hull is built from a list of measured and predicted phases of these elements, in the same method. Most of those were relaxed by a learned potential and then loosely by DFT, which in a few left the potential's cell as it was.", "A label such as In1 counts that element's sites, in the structure's order.", "The formation energy is relative to fcc Sr (ferromagnetic in r²SCAN+rVV10, unlike the real metal; the moments lower that metal by about 8 meV per Sr atom), fcc In and trigonal Se.", "Our list of phases has no other structure of this formula, so none was compared.", "The gap in r²SCAN+rVV10 is typically 20 to 30% too narrow, by our tests."], "values": {"formation_energy_eV_per_atom": -0.917, "energy_above_hull_meV_per_atom": 67, "cohesive_energy_eV_per_atom": 3.54, "band_gap_eV": 1.66, "gap_is_direct": false, "least_direct_gap_eV": 1.67, "density_g_per_cm3": 5.01, "volume_Å3_per_atom": 30.37, "magnetic_order": "none", "dimensions_of_bonding": 3, "is_polar": true, "nearest_neighbours_Å": {"In–Se": 2.55, "Sr–Se": 3.14}, "neighbours": {"Sr": "8 Se (5 at 3.14 to 3.31 and 3 at 4.04 to 4.14 Å) and 2 In at 4.01 Å [4 more Se at 4.62 to 4.65 Å]", "In1 and In2": "4 Se at 2.55 to 2.65 Å [InSe₄ tetrahedron, angles 98 to 132°]", "Se1, Se2 and Se3": "2 In at 2.55 to 2.60 Å (99 to 104° apart) and 1 Sr at 3.14 to 3.31 Å", "Se4": "3 In (1 at 2.63, 1 at 2.64 and 1 at 2.65 Å) and 1 Sr at 4.04 Å"}, "shortest_distances_of_other_pairs_Å": {"In–In": 3.91}, "lowest_mixture_of_other_formulas": [{"formula": "SrIn2Se4", "space_group": "Fddd", "share_of_atoms": 0.583, "formation_energy_eV_per_atom": -1.206, "structure_is_from": "the Materials Project"}, {"formula": "In2Se3", "space_group": "I4_1/amd", "share_of_atoms": 0.417, "formation_energy_eV_per_atom": -0.674, "structure_is_by_analogy": true}], "energy_above_that_mixture_meV_per_atom": 67}, "structure": {"cell": {"a": 16.389, "b": 6.832, "c": 6.509}, "sites": [["Sr", "2a", 0, 0.0889, 0], ["In", "4b", 0.1202, 0.65, 0.2747], ["In", "4b", 0.2501, 0.1706, 0.2809], ["Se", "2a", 0, 0.854, 0.4141], ["Se", "4b", 0.1072, 0.2887, 0.3776], ["Se", "4b", 0.1082, 0.7083, 0.8816], ["Se", "4b", 0.2368, 0.2042, 0.8764]], "relaxed_in": "r²SCAN+rVV10", "before_relaxation": {"source": "a guess, made by putting other elements into a known structure and scaling its cell", "space_group": "Pmn2_1", "cell": {"a": 16.405, "b": 6.921, "c": 6.587}, "sites": [["Sr", "2a", 0, 0.1146, 0], ["In", "4b", 0.1197, 0.6612, 0.3162], ["In", "4b", 0.249, 0.178, 0.3282], ["Se", "2a", 0, 0.871, 0.4469], ["Se", "4b", 0.1064, 0.3023, 0.4178], ["Se", "4b", 0.1087, 0.7024, 0.9246], ["Se", "4b", 0.2382, 0.1923, 0.9246]]}}, "notes_on_the_results": {"notes": ["DFT reaches this structure both by itself and after a learned potential has taken the relaxation's first steps. No distortion of lower symmetry was looked for, except any that an order of spins or orbitals brings, so the crystal may be unstable against one.", "Through its 8 Se, Sr shares edges with 6 In, and corners with 2 Sr and 6 In. Through its 4 Se, In1 shares an edge with 1 Sr, and corners with 3 Sr and 5 In (In–Se–In 99 to 104°). Through its 4 Se, In2 shares edges with 2 Sr, and corners with 6 In (In–Se–In 98 to 104°).", "No moments survive from a start with parallel spins.", "The band gap is indirect, from the zone-boundary point k = (0.5, 0, 0) to Γ. At their nearest, the two edges' k-points lie 0.19 Å⁻¹ apart. The least direct gap lies at Γ. Here k is in the reciprocal axes of the conventional cell."], "on_the_method": {"known_error": "On compounds with a large volume per atom in our tests, it missed measured formation enthalpies by 0.06 eV per atom and volumes by 1.7% on average. Its competing phases and elements may have used any of our builds. Put on one zero, their energies agreed within 0.13 meV per atom in nine of ten, but about one magnetic run in fifty ended in another state."}}, "run_times": {"relaxation_and_ground_state": ["The learned potential PET-MAD, first guess at the structure, which DFT may not use (24 atoms): 13 s on 4 vCPUs (Intel Xeon).", "r²SCAN+rVV10 single point, 3 runs (24 atoms): from 17 s (18 k-points, spin-polarised) to 22 s (60 k-points) on 16 vCPUs (AMD EPYC), summing to 60 s.", "r²SCAN+rVV10 relaxation, 2 runs (24 atoms, 6 steps): 22 s (8 k-points) and 32 s (18 k-points) on 16 vCPUs (AMD EPYC).", "r²SCAN+rVV10 single point with band energies, 3 runs (24 atoms, 18 k-points): from 17 s (bands at 7 k-points) to 28 s (bands at 36 k-points) on 16 vCPUs (AMD EPYC), summing to 64 s.", "Together these used 48 vCPU-minutes."]}}